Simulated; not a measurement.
{"formula": "Li5MgAu6", "space_group": "P2/m", "property": "Mössbauer parameters", "of": {"nucleus": "197Au"}, "method": {"name": "r²SCAN", "program": "dft", "known_error": "Those of linear gold(I) were 11 to 38% too small, and those of square-planar gold(III) up to 1.9 mm/s off, most of all where the measured one is near zero."}, "notes": ["Spin–orbit coupling is left out, which can move the gradients at and beside Au. In our tests it moved some heavy elements' by next to nothing, and Bi's in Bi₂Se₃ by over half.", "The line was fitted to shifts from −1.47 to +2.45 mm/s, so one outside that range may be further off."], "caution": "Some of these results are doubtful; see the notes after them.", "values": {"sites": {"Au1": {"isomer_shift_mm_per_s": null, "quadrupole_splitting_mm_per_s": 0.61, "Vzz_1e21_V_per_m2": 5.64, "asymmetry": 0.37, "Vzz_axis": "at 48° to its shortest bond (to Li)"}, "Au2": {"isomer_shift_mm_per_s": null, "quadrupole_splitting_mm_per_s": -0.6, "Vzz_1e21_V_per_m2": -5.49, "asymmetry": 0.39, "Vzz_axis": "towards a neighbouring Au"}}}, "structure": {"cell": {"a": 4.42, "b": 6.262, "c": 6.873, "beta": 105.55}, "sites": [["Li", "1a", 0, 0, 0], ["Li", "2m", 0.3336, 0, 0.6691], ["Li", "2n", 0.3349, 0.5, 0.6674], ["Mg", "1b", 0, 0.5, 0], ["Au", "2j", 0.5, 0.2397, 0], ["Au", "4o", 0.1707, 0.2456, 0.3397]], "relaxed_in": "r²SCAN", "starting_structure": "a calculated one from the Alexandria database"}, "ground_state": {"method": "r²SCAN", "program": "dft", "energy_above_hull_meV_per_atom": 3, "magnetic_order": "none"}, "notes_on_the_results": {"notes": ["The parameters are for atoms at rest. Velocities are for the γ ray of 77.3 keV. The splitting has the sign of eQVzz, for the ground level's tabulated quadrupole moment Q of +547 mb (Stone, IAEA, INDC(NDS)-0833, 2021). A site's number counts its element's sites in the structure's order.", "At Au1 the isomer shift comes out as +4.56 mm/s.", "At Au1, a coarser mesh of k-points changes the quadrupole splitting by 0.10 mm/s.", "At Au2 the isomer shift comes out as +4.33 mm/s.", "At Au2, a coarser mesh of k-points changes the quadrupole splitting by 0.04 mm/s.", "By Löwdin's projections in the DFT code, Au1's d orbitals hold 9.84 electrons, and dxy + dx²−y² − (dxz + dyz)/2 − dz² is −0.01, with z along the axis of Vzz; Au2's d orbitals hold 9.84 electrons, and dxy + dx²−y² − (dxz + dyz)/2 − dz² is +0.01, with z along the axis of Vzz. These counts move charge from anions to cations, so they compare only between sites with like neighbours, and to about 0.03 electron. A positive imbalance makes Vzz more positive, but uneven p orbitals, which aren't counted, often outweigh it.", "The isomer shift is against a source in Pt, from the density at the nucleus by a straight line that is fitted to the measured shifts of 12 sites. It misses those by nearly a fifth of their range, so the shift isn't given as a value."]}, "run_times": {"this_property": ["r²SCAN single point with electric field gradients (12 atoms, 980 k-points): 2.2 min on 4 vCPUs (Intel Xeon).", "r²SCAN single point with electric field gradients on a coarser k-mesh as a check (12 atoms, 480 k-points): 56 s on 4 vCPUs (Intel Xeon).", "r²SCAN single point (12 atoms, 480 k-points): 21 s on 16 vCPUs (Intel Xeon).", "Together these used 18 vCPU-minutes."]}}